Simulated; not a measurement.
{"formula": "YInSe3", "space_group": "P3m1", "property": "spin–orbit splittings at the band edges", "method": {"name": "r²SCAN with spin–orbit coupling", "program": "dft", "known_error": "In our tests on 11 semiconductors with no atom heavier than tellurium, r²SCAN's split-off energies were typically 5% under the measured ones (in Carrier and Wei, arXiv:cond-mat/0403409), while its gaps are usually too narrow, and its spin splittings have had only one test against measurement (Sakano et al., arXiv:1205.3005)."}, "notes": ["The bands, and so the gap, were made self-consistent with spin–orbit coupling, with no atom moved.", "Coordinates of k are in the reciprocal axes of the conventional cell."], "caution": "The crystal's structure or ground state is in some doubt; see the notes after the results.", "structure": {"cell": {"a": 4.145, "c": 9.659}, "sites": [["Y", "1a", 0, 0, 0], ["In", "1b", "1/3", "2/3", 0.4369], ["Se", "1a", 0, 0, 0.5527], ["Se", "1b", "1/3", "2/3", 0.1744], ["Se", "1c", "2/3", "1/3", 0.8544]], "relaxed_in": "r²SCAN+rVV10", "starting_structure": "a calculated one from the Alexandria database"}, "values": {"r²SCAN_gap_without_the_coupling_eV": 1.04, "r²SCAN_gap_with_the_coupling_eV": 0.9, "valence_top_at": "Γ", "conduction_bottom_at": "near k = (0.01, 0, 0.01)", "valence_split_off_energy_eV": 0.37, "valence_spin_splitting_meV": 0, "valence_spin_splitting_coefficient_α_eV_Å": "under 0.05", "conduction_spin_splitting_meV": 9, "conduction_spin_splitting_coefficient_α_eV_Å": 0.38}, "ground_state": {"method": "r²SCAN+rVV10", "program": "dft", "energy_above_hull_meV_per_atom": 29, "magnetic_order": "none"}, "notes_on_the_results": {"notes": ["Without the coupling, the valence edge at Γ has three levels within 143 meV. With it, the second pair of levels there lies 112 meV lower than the first, and the third 450 meV lower. That fits one threefold level which the crystal field has split, with a split-off energy of 374 meV, though the levels' orbitals weren't examined.", "Without the coupling, the conduction edge isn't a threefold level that lies clear of the other bands, so it gets no split-off energy.", "Spins at the valence edge: the band's two branches lie within 1 meV of each other. Near Γ they have no splitting that is linear in k, or one with a coefficient under 0.05 eV Å.", "Spins at the conduction edge: the band's two branches lie 9.1 meV apart. The edge lies 0.013 Å⁻¹ from Γ, where time reversal makes them meet, and 1.1 meV lower than the band there. Near Γ they part by 2αk, with a linear coefficient α of 0.38 eV Å across [0 0 1] and next to nothing along it. The spins circle round the point at right angles to k, in Rashba's pattern. Their component along any one axis makes up at most 50% of their squared length, with each direction of k weighted by its splitting squared. Rashba's pattern makes up 100% of the spins' squared length, with the same weights.", "The remaining notes are on the crystal's structure and ground state.", "At its size, the gap in r²SCAN+rVV10 is typically 20 to 40% too narrow, by our tests, and can be under half the real one."]}, "run_times": {"this_property": ["r²SCAN single point, 2 runs (5 atoms): 8 s (72 k-points) and 10 s (243 k-points) on 4 vCPUs (AMD EPYC).", "r²SCAN single point with band energies, 2 runs (5 atoms, 72 k-points): 7 s (bands at 7 k-points) and 17 s (bands at 68 k-points) on 4 vCPUs (AMD EPYC).", "r²SCAN+SOC single point with band energies (5 atoms, 72 k-points, with a search for the band edges over many further k-points): 14 s on 16 vCPUs (AMD EPYC).", "Together these used 6.5 vCPU-minutes."]}}